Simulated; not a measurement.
{"formula": "TiV2Se4", "space_group": "C2/m", "property": "band gap", "method": {"name": "HSE06, without phonons or spin–orbit coupling", "program": "dft", "known_error": "In our tests on 44 magnetic insulators of 3d metals, HSE06 missed the measured gap, mostly an edge of absorption, by 0.7 eV on average, and was usually too wide."}, "notes": ["HSE06's band edges were sought on its k-mesh, at points where the ground state's bands lie at or near their edges, and where its own levels pointed to a narrower gap. So a place that symmetry doesn't fix is usually taken from those bands, and is only rough.", "HSE06 can open a false gap in a magnetic chalcogenide, pnictide or intermetallic compound of V, Cr, Fe, Co or Ni that is really a metal, or make a real gap far too wide: in one of our tests three times the measured one.", "Coordinates of k are in the reciprocal axes of the conventional cell.", "The remaining notes are on the crystal's structure and ground state.", "r²SCAN can choose the wrong magnetic order, or give one to a crystal that really has none."], "caution": "The crystal's structure or ground state is in some doubt; see the notes after the results.", "structure": {"cell": {"a": 13.368, "b": 3.697, "c": 6.417, "beta": 118.92}, "sites": [["Ti", "2a", 0, 0, 0], ["V", "4i", 0.2549, 0, 0.2817], ["Se", "4i", 0.117, 0, 0.4508], ["Se", "4i", 0.3694, 0, 0.0324]], "relaxed_in": "r²SCAN", "starting_structure": "a calculated one from the Alexandria database"}, "values": {"band_gap_eV": 0.6, "gap_type": "indirect", "valence_top_at": "near k = (0.44, 0.17, 0.19)", "conduction_bottom_at": "Γ", "least_direct_gap_eV": 0.69, "least_direct_gap_at": "near k = (0.73, 0.01, −0.3)"}, "ground_state": {"method": "r²SCAN", "program": "dft", "energy_above_hull_meV_per_atom": 28, "band_gap_eV": 0.06, "magnetic_order": "antiferromagnetic"}, "notes_on_the_results": {"notes": ["The remaining notes are on the crystal's structure and ground state.", "Against the structure on which the magnetic orders were first compared, the lowest one's relaxation strains the crystal by up to 3.5% and shifts atoms by up to 0.12 Å.", "Calculated moments can open a gap as narrow as this crystal's in one that is really a metal, as r²SCAN's do in TaSe₂, though a real gap may also be wider."]}, "run_times": {"this_property": ["HSE06 single point with band energies, 5 runs (7 atoms, 48 k-points, spin-polarised): from 43 s (bands at 10 k-points) to 77 s (bands at 1 k-point) on 16 vCPUs (AMD EPYC), summing to 4.7 min.", "PBEsol+U single point, 2 runs (7 atoms, 30 k-points, spin-polarised): 9 to 10 s each on 4 vCPUs (AMD EPYC).", "PBEsol+U search for the lowest filling of the orbitals (7 atoms, 30 k-points, spin-polarised, light settings): 18 s on 4 vCPUs (AMD EPYC).", "HSE06 single point with band energies (7 atoms, 48 k-points, bands at 10 k-points, spin-polarised): 3.6 min on 16 vCPUs (AMD EPYC).", "Together these used 2.3 vCPU-hours."]}}